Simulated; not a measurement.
{"formula": "Gd2TiO5", "space_group": "P2_1/c", "property": "orbital make-up of the electronic states", "method": {"name": "r²SCAN, with Löwdin's projections of the states", "program": "our DFT code", "known_error": "In our tests on 61 crystals, our DFT code and VASP agreed within 0.05 eV on a centre and 1 point on a share nine times in ten, but another choice of orbitals often changes a share by 10 to 60% of itself, and typically moves a centre by 0.1 eV, or by 0.3 for an early metal's d and 0.7 for a metal's p."}, "notes": ["Our DFT code projects the states on free atoms' orbitals, made orthogonal by Löwdin's method, and our own script averages over energy, so counts and shares are approximate.", "A shell's centre is the mean energy of the middle 80% of its filled states, over all its element's atoms, and its marks are the means around their 10% and 90% points. Its count includes its share of the bonds, so a formally empty shell has one too.", "What a shell has below the lowest energy that is counted, as in the 2s bands of N, O and F, is left out, so its count can be short.", "r²SCAN puts Gd's filled 4f states about 3 eV too high, and its empty ones too low.", "Energies are from the valence-band top, and states are counted down to −12 eV. A shell may have gaps between its marks, so its centre is a mean and needn't be a level. Weight in a distant band can pull a mark far out, and the centre too.", "The shares of the highest filled and the lowest empty state are means over any states that are degenerate with them. Those within 0.3 eV can differ, since a flatter band nearby can outweigh that state.", "The rest of the states lies in shells that aren't named, such as most elements' outer s, or in no orbital, as between the atoms. Most metals' empty p shells aren't projected on, so their neighbours' counts and shares take in part of that weight.", "The d shell of Gd is wide enough to take in part of the neighbours' states, so its weight in the filled states can be too high.", "These states are calculated without spin–orbit coupling, which would split Gd 4f.", "The remaining notes are on the crystal's structure and ground state.", "In a wide-gap oxide of Ti, V, Nb, Ta, Mo or W, the gap in r²SCAN is typically 0 to 15% below the measured edge of absorption, by our tests.", "r²SCAN can choose the wrong magnetic order, or give one to a crystal that really has none."], "caution": "The crystal's structure or ground state is in some doubt; see the notes after the results.", "structure": {"cell": {"a": 9.495, "b": 7.067, "c": 6.916, "beta": 97.53}, "sites": [["Gd", "4e", 0.0316, 0.1194, 0.228], ["Gd", "4e", 0.3489, 0.1442, 0.9716], ["Ti", "4e", 0.2992, 0.6027, 0.9733], ["O", "4e", 0.1035, 0.1198, 0.9134], ["O", "4e", 0.107, 0.6439, 0.9638], ["O", "4e", 0.2803, 0.0711, 0.2722], ["O", "4e", 0.3604, 0.0697, 0.653], ["O", "4e", 0.4042, 0.6815, 0.4821]], "relaxed_in": "r²SCAN", "starting_structure": "a calculated one from the Alexandria database"}, "values": {"filled_shells": {"Gd 5d": {"electrons_per_atom": 1.2, "centre_eV": -2.24, "lower_mark_eV": -3.2, "upper_mark_eV": -0.8}, "Gd 4f": {"electrons_per_atom": 7.1, "centre_eV": -1.91, "lower_mark_eV": -2.4, "upper_mark_eV": -1.1}, "Ti 3d": {"electrons_per_atom": 2.1, "centre_eV": -2.46, "lower_mark_eV": -3.3, "upper_mark_eV": -1.1}, "O 2p": {"electrons_per_atom": 4.9, "centre_eV": -1.72, "lower_mark_eV": -3.1, "upper_mark_eV": -0.4}}, "shares_within_0.3_eV_of_the_valence_band_top_percent": {"O 2p": 84, "Gd 4f": 10, "Gd 5d": 2, "Ti 3d": 1, "the rest": 3}, "shares_within_0.3_eV_of_the_conduction_band_bottom_percent": {"Ti 3d": 58, "Gd 4f": 14, "O 2p": 10, "Gd 5d": 10, "the rest": 8}, "shares_of_the_highest_filled_state_percent": {"O 2p": 92, "Gd 4f": 4, "Gd 5d": 1, "Ti 3d": 1, "the rest": 2}, "shares_of_the_lowest_empty_state_percent": {"Ti 3d": 46, "O 2p": 12, "Gd 5d": 8, "Gd 4f": 5, "the rest": 30}}, "ground_state": {"method": "r²SCAN", "program": "our DFT code", "energy_above_hull_meV_per_atom": 48, "magnetic_order": "antiferromagnetic", "kind_of_order_is_decided_in_this_method": false}, "notes_on_the_results": {"notes": ["The remaining notes are on the crystal's structure and ground state.", "The crystal lies 48 meV per atom above another structure of this formula, one from the Materials Project in space group Pnma.", "The magnetic order is undecided, since the lowest states are too close to rank with confidence."]}, "run_times": {"this_property": ["Our DFT code, r²SCAN single point with density of states (32 atoms, 48 k-points, 384-point k-mesh for the density of states, spin-polarised): 7.6 min on 16 vCPUs (AMD EPYC)."]}}